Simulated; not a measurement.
{"material": "amorphous SiO₂/largely crystalline HfO₂ with an oxide layer of 75% Ce and 25% V", "family": "dipole layers between amorphous silica and largely crystalline hafnia", "design": {"dopant": "V", "codopant": "Ce", "share": 75}, "added_cations_1e14_per_cm2": {"Ce": 5.44, "V": 1.81}, "method": "Learned potentials made this structure. NEP89 quenched the two films, and PET-MAD relaxed them, and then, with every mass set to 25 u, melted the middle of the stack at 5000 K, held it at 3200 K for 4.5 ps, cooled it to 1400 K in 9 ps and then to 100 K, and relaxed it. r²SCAN at 500 eV (PAW, Γ point, dipole correction) then relaxed it for up to 12 steps, towards 0.12 eV/Å. Atoms tagged 0 stayed where the potentials put them, and those tagged 2 moved as one body. The undoped stacks' and crystalline oxides' values were calculated beforehand in the DFT code, with the same PAW files. A threshold shift is the vacuum step of a blank, which is the same stack with a layer of HfO₂, less this stack's.", "check_against_measurements": "This method missed its check: for six elements, differences between mean shifts were 0.32 V off, where 0.25 was allowed and predicting no change gives 0.44. That supports a large change's direction, and not its size. The other quantities are unchecked. No measured shift was compared for Ce. No measured shift was compared for V.", "limits": "There is no silicon channel, gate metal or fixed charge, and the layer was put at the interface by hand. The potentials have no explicit long-range electrostatics. PET-MAD's energies favour large dipoles more than r²SCAN's do, so it probably exaggerates differences between layers. The slab's free faces can set its gap. The melt's height is fixed by an assumed volume for each oxide, which the added thickness mostly repeats.", "note": "This is one small glass. Its step scatters from glass to glass by 0.6 to 1.2 V, depending on the layer, so only the mean of many is a prediction. A state's shares are as the DFT code divides it among the atoms, and another division would give other shares.", "zero_of_the_shifts": "The blank only adds HfO₂ to HfO₂, which should shift nothing, yet its vacuum step lies 0.26 ± 0.05 V from that of the stack with no layer, for an unknown cause. So the zero of these shifts is unsure by about that much, and those from the blank were mostly more negative than the measured ones.", "threshold_shift_of_all_cells_V": {"mean": -0.461, "standard_error": 0.061, "cells": 122, "mean_from_the_stack_with_no_layer": -0.198}, "r2SCAN": {"vacuum_step_hafnia_less_silica_eV": -0.254, "slab_gap_eV": 0.441, "highest_filled_state_shares": {"Si": 0.0, "O": 0.95, "Hf": 0.05, "Ce": 0.0, "V": 0.0}, "lowest_empty_state_shares": {"Si": 0.0, "O": 0.03, "Hf": 0.0, "Ce": 0.96, "V": 0.0}, "threshold_shift_V": -0.707, "largest_force_left_eV_per_angstrom": 0.096, "dopants": {"Ce": {"effective_coordination_number": 5.02, "oxygen_bond_angstrom": 2.227, "share_of_its_oxygens_on_Si": 0.36, "share_of_its_oxygens_on_Hf": 0.54}, "V": {"effective_coordination_number": 3.93, "oxygen_bond_angstrom": 1.732, "share_of_its_oxygens_on_Si": 0.22, "share_of_its_oxygens_on_Hf": 0.44}}, "Si_O_Si_bridges": 42, "oxygens_on_one_Si": 12, "O_O_bonds": 0}, "structure_from_the_learned_potentials": {"cell_angstrom": [10.5, 10.5, 30.0], "elements": "Si O Si O O Si Si O Si O O O O Si O Si O O O O Si O Si O O Si Si Si O O O O Si O O Si O O O Si O O O Si O Si O O O O O O O Si Si O O O O O O O Si Si Si O Si O O Si O O Hf Hf Hf Hf Hf O O O Hf Hf O Hf Hf O O O O O O Hf O O O O O O Hf Hf O Hf O O O O O O Hf O O O Hf O Hf O Hf Hf O O O O O Hf O Hf O O O O O Hf Hf O Hf Hf O O O O O O O O O Ce O Ce Ce O Ce O O O O O Ce O Ce O O O V O O O V O O", "tags": "1111001010010000000001011110000101010010101000101011001100011111111100112221222221112211211212121111121211121212221211212212121212211221211121221111111111111111111111111", "positions_angstrom": [[7.016, 4.773, 9.257], [5.343, 2.396, 12.01], [0.937, 2.327, 11.164], [0.804, 1.587, 12.589], [0.617, 8.298, 5.95], [5.634, 7.336, 8.63], [5.488, 4.001, 11.691], [6.863, 6.361, 9.08], [7.068, 0.921, 15.702], [8.092, 10.269, 8.026], [0.619, 5.64, 6.085], [5.063, 7.938, 9.997], [3.835, 1.949, 5.459], [0.667, 4.243, 6.916], [4.625, 6.351, 7.804], [8.202, 0.136, 6.432], [4.425, 3.103, 7.701], [7.179, 9.641, 5.62], [0.771, 4.534, 8.514], [8.822, 2.155, 8.66], [4.677, 1.736, 8.539], [5.754, 4.148, 10.072], [8.435, 2.931, 7.293], [2.266, 9.547, 10.42], [3.086, 0.504, 17.194], [2.605, 4.916, 11.581], [4.572, 1.181, 11.317], [1.352, 7.004, 6.546], [7.817, 1.752, 6.309], [5.42, 7.312, 5.458], [9.778, 3.491, 6.593], [10.191, 9.423, 10.451], [3.579, 0.453, 6.102], [6.571, 4.552, 12.726], [2.006, 3.444, 6.483], [2.728, 9.633, 11.978], [9.753, 10.49, 5.951], [1.272, 7.04, 8.179], [3.924, 8.559, 12.248], [5.799, 8.831, 6.024], [5.411, 10.334, 11.008], [2.869, 7.014, 5.997], [2.164, 3.376, 11.301], [7.788, 0.97, 9.074], [6.238, 1.427, 8.863], [0.658, 9.84, 6.447], [8.179, 4.611, 10.319], [2.009, 0.063, 5.893], [10.403, 5.955, 10.402], [0.725, 9.852, 8.056], [8.021, 0.511, 10.601], [9.314, 0.921, 20.604], [3.978, 0.544, 7.68], [3.627, 3.347, 6.305], [0.651, 0.35, 13.619], [1.01, 1.243, 9.96], [5.976, 8.555, 7.617], [4.214, 4.76, 5.706], [7.401, 4.099, 7.816], [8.246, 0.737, 16.824], [6.598, 8.362, 12.244], [3.917, 1.736, 9.955], [9.557, 4.707, 11.062], [1.119, 5.895, 9.321], [5.302, 8.747, 11.365], [4.141, 4.849, 12.012], [0.904, 10.134, 9.662], [9.47, 4.995, 12.661], [4.566, 9.791, 5.542], [4.319, 6.324, 6.202], [10.158, 3.24, 10.904], [2.471, 5.764, 10.189], [6.794, 4.437, 23.01], [9.382, 2.684, 24.109], [4.131, 9.686, 24.101], [2.476, 4.623, 19.264], [9.384, 9.683, 24.106], [8.235, 0.937, 24.534], [5.385, 6.185, 22.526], [2.664, 6.186, 22.721], [1.548, 4.437, 23.013], [5.324, 6.078, 20.477], [1.282, 4.504, 20.901], [10.441, 2.685, 20.332], [9.381, 6.182, 24.108], [5.426, 4.439, 24.485], [10.19, 8.394, 16.297], [6.641, 2.566, 18.747], [0.175, 7.939, 24.475], [8.448, 4.747, 16.429], [5.879, 4.508, 17.001], [1.548, 7.937, 23.005], [1.313, 0.887, 20.831], [8.234, 4.437, 24.537], [5.029, 6.262, 15.461], [0.174, 4.432, 24.482], [10.006, 7.648, 12.775], [7.236, 2.356, 14.972], [2.451, 7.937, 19.041], [2.477, 0.85, 19.142], [4.564, 9.317, 15.496], [6.797, 7.932, 23.006], [7.34, 7.989, 16.815], [2.661, 2.689, 22.725], [1.186, 0.718, 15.097], [4.113, 1.634, 19.643], [1.034, 9.698, 18.7], [0.136, 2.679, 22.527], [5.513, 2.671, 20.437], [7.916, 6.183, 22.715], [4.184, 4.252, 20.169], [5.382, 2.695, 22.525], [6.798, 0.937, 23.007], [2.661, 9.687, 22.713], [10.318, 9.637, 20.424], [5.424, 0.938, 24.474], [7.81, 0.899, 19.138], [7.557, 8.053, 19.022], [8.235, 7.929, 24.534], [9.354, 4.475, 20.26], [7.91, 2.688, 22.72], [2.984, 7.94, 24.532], [9.232, 2.45, 18.673], [4.132, 2.688, 24.111], [6.548, 7.69, 20.766], [1.545, 0.936, 23.007], [9.171, 7.917, 20.54], [2.984, 0.935, 24.532], [5.64, 0.87, 16.506], [0.133, 9.688, 22.521], [5.425, 7.937, 24.478], [8.909, 6.746, 16.279], [4.724, 9.711, 17.585], [2.984, 4.44, 24.542], [4.133, 6.187, 24.111], [10.311, 6.253, 20.355], [5.384, 9.682, 22.518], [6.727, 1.089, 20.87], [4.003, 7.738, 17.601], [6.626, 4.484, 20.814], [0.14, 6.182, 22.528], [7.669, 6.59, 14.664], [0.175, 0.932, 24.481], [7.907, 9.684, 22.724], [1.543, 9.577, 13.051], [6.198, 8.204, 14.734], [1.707, 5.661, 12.717], [8.692, 9.478, 11.937], [3.709, 1.152, 15.138], [6.41, 9.776, 18.691], [10.237, 10.262, 16.776], [9.616, 10.382, 13.648], [4.322, 2.889, 14.855], [1.536, 2.785, 18.936], [1.151, 6.219, 18.811], [6.076, 6.357, 18.592], [6.658, 4.375, 14.863], [7.086, 10.188, 14.619], [7.899, 4.318, 18.469], [3.566, 9.576, 19.336], [8.891, 6.483, 18.428], [3.45, 6.581, 20.029], [0.092, 6.202, 13.306], [1.256, 8.011, 20.804], [3.388, 5.113, 17.45], [8.959, 9.652, 18.784], [4.839, 5.913, 17.125], [10.491, 6.133, 14.96], [3.418, 0.622, 12.345]]}, "structure_after_r2SCAN": {"cell_angstrom": [10.5, 10.5, 30.0], "elements": "Si O Si O O Si Si O Si O O O O Si O Si O O O O Si O Si O O Si Si Si O O O O Si O O Si O O O Si O O O Si O Si O O O O O O O Si Si O O O O O O O Si Si Si O Si O O Si O O Hf Hf Hf Hf Hf O O O Hf Hf O Hf Hf O O O O O O Hf O O O O O O Hf Hf O Hf O O O O O O Hf O O O Hf O Hf O Hf Hf O O O O O Hf O Hf O O O O O Hf Hf O Hf Hf O O O O O O O O O Ce O Ce Ce O Ce O O O O O Ce O Ce O O O V O O O V O O", "tags": "1111001010010000000001011110000101010010101000101011001100011111111100112221222221112211211212121111121211121212221211212212121212211221211121221111111111111111111111111", "positions_angstrom": [[7.0, 4.77, 9.248], [5.322, 2.44, 12.01], [0.93, 2.323, 11.134], [0.644, 1.414, 12.445], [0.617, 8.298, 5.95], [5.634, 7.336, 8.63], [5.47, 4.048, 11.661], [6.863, 6.361, 9.08], [7.226, 1.052, 15.31], [8.092, 10.269, 8.026], [0.619, 5.64, 6.085], [5.064, 7.969, 9.978], [3.835, 1.949, 5.459], [0.667, 4.243, 6.916], [4.625, 6.351, 7.804], [8.202, 0.136, 6.432], [4.425, 3.103, 7.701], [7.179, 9.641, 5.62], [0.771, 4.534, 8.514], [8.822, 2.155, 8.66], [4.677, 1.736, 8.539], [5.72, 4.155, 10.038], [8.435, 2.931, 7.293], [2.273, 9.568, 10.406], [3.401, 0.939, 17.084], [2.58, 4.914, 11.598], [4.556, 1.239, 11.29], [1.352, 7.004, 6.546], [7.817, 1.752, 6.309], [5.42, 7.312, 5.458], [9.778, 3.491, 6.593], [10.198, 9.597, 10.533], [3.579, 0.453, 6.102], [6.573, 4.653, 12.624], [2.006, 3.444, 6.483], [2.778, 9.642, 11.951], [9.753, 10.49, 5.951], [1.272, 7.04, 8.179], [4.014, 8.615, 12.221], [5.799, 8.831, 6.024], [5.399, 10.407, 10.952], [2.869, 7.014, 5.997], [2.153, 3.343, 11.445], [7.788, 0.97, 9.074], [6.238, 1.427, 8.863], [0.658, 9.84, 6.447], [8.171, 4.575, 10.291], [2.009, 0.063, 5.893], [10.375, 5.984, 10.368], [0.725, 9.852, 8.056], [7.996, 0.553, 10.622], [9.269, 1.128, 20.384], [3.978, 0.544, 7.68], [3.627, 3.347, 6.305], [0.828, 0.342, 13.646], [1.076, 1.311, 9.872], [5.976, 8.555, 7.617], [4.214, 4.76, 5.706], [7.401, 4.099, 7.816], [8.359, 0.884, 16.479], [6.699, 8.474, 12.124], [3.897, 1.798, 9.939], [9.54, 4.729, 11.032], [1.108, 5.894, 9.312], [5.365, 8.822, 11.299], [4.121, 4.879, 12.004], [0.916, 10.189, 9.656], [9.443, 5.063, 12.619], [4.566, 9.791, 5.542], [4.319, 6.324, 6.202], [10.18, 3.275, 10.892], [2.452, 5.706, 10.177], [6.761, 4.649, 22.774], [9.348, 2.896, 23.873], [4.098, 9.898, 23.866], [2.418, 4.821, 18.976], [9.35, 9.896, 23.87], [8.201, 1.15, 24.298], [5.352, 6.397, 22.29], [2.63, 6.398, 22.485], [1.514, 4.649, 22.777], [5.281, 6.281, 20.236], [1.278, 4.708, 20.643], [10.411, 2.881, 20.104], [9.347, 6.395, 23.872], [5.392, 4.652, 24.249], [10.289, 8.361, 16.296], [6.504, 2.69, 18.494], [0.141, 8.151, 24.239], [8.359, 4.886, 16.294], [5.797, 4.721, 16.883], [1.514, 8.15, 22.769], [1.231, 1.077, 20.582], [8.2, 4.649, 24.301], [4.994, 6.451, 15.251], [0.141, 4.644, 24.247], [9.942, 7.753, 12.734], [7.379, 2.49, 14.606], [2.412, 8.126, 18.812], [2.492, 1.062, 18.959], [4.587, 9.512, 15.269], [6.763, 8.144, 22.771], [7.386, 8.231, 16.573], [2.627, 2.901, 22.489], [1.518, 0.881, 14.989], [3.865, 1.762, 20.033], [1.052, 9.946, 18.445], [0.103, 2.891, 22.291], [5.428, 2.841, 20.223], [7.882, 6.395, 22.479], [4.238, 4.453, 19.624], [5.348, 2.907, 22.289], [6.764, 1.149, 22.771], [2.627, 9.9, 22.477], [10.311, 9.873, 20.195], [5.39, 1.15, 24.238], [7.772, 1.111, 18.931], [7.555, 8.249, 18.845], [8.201, 8.142, 24.298], [9.325, 4.678, 20.077], [7.876, 2.901, 22.484], [2.951, 8.153, 24.296], [9.13, 2.689, 18.486], [4.098, 2.9, 23.875], [6.521, 7.888, 20.541], [1.512, 1.149, 22.771], [9.156, 8.135, 20.318], [2.951, 1.147, 24.296], [5.821, 0.981, 16.146], [0.1, 9.9, 22.285], [5.392, 8.149, 24.242], [8.877, 6.857, 16.141], [4.764, 9.887, 17.354], [2.95, 4.652, 24.306], [4.099, 6.4, 23.875], [10.282, 6.456, 20.138], [5.35, 9.895, 22.282], [6.703, 1.298, 20.63], [4.006, 7.916, 17.361], [6.571, 4.674, 20.577], [0.106, 6.394, 22.292], [7.654, 6.728, 14.49], [0.141, 1.144, 24.245], [7.874, 9.896, 22.489], [1.628, 9.529, 13.052], [6.2, 8.313, 14.566], [1.673, 5.724, 12.681], [8.738, 9.699, 12.103], [3.893, 1.466, 14.985], [6.414, 9.973, 18.462], [10.218, 10.297, 16.528], [9.847, 10.328, 14.019], [4.548, 3.25, 14.717], [1.512, 2.967, 18.679], [1.106, 6.435, 18.564], [6.044, 6.625, 18.371], [6.618, 4.486, 14.776], [7.227, 10.337, 14.189], [7.783, 4.505, 18.36], [3.563, 9.766, 19.038], [8.825, 6.641, 18.262], [3.4, 6.767, 19.804], [0.054, 6.286, 13.232], [1.241, 8.232, 20.548], [3.255, 5.363, 17.125], [8.957, 9.868, 18.548], [4.74, 6.13, 16.911], [10.463, 6.165, 14.873], [3.401, 0.666, 12.306]]}, "run_times": ["melt and quench of 2 cells with the learned potential PET-MAD, 64 runs (169 atoms): 2,076 to 7,426 s each on 4 vCPUs (AMD EPYC, Intel Xeon).", "r²SCAN relaxation, 126 runs (169 atoms): 527 to 4,284 s each on 16 vCPUs (AMD EPYC, Intel Xeon).", "HSE06 single point, 4 runs (169 atoms): 1,064 to 1,341 s each on 16 vCPUs (AMD EPYC, Intel Xeon).", "r²SCAN relaxation, with no result as it passed its time limit: 21,604 s on 16 vCPUs (Intel Xeon)."]}